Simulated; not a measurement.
{"formula": "KLaNb6Cl18", "space_group": "R3", "property": "relaxed structure and formation energy", "method": {"name": "r²SCAN+rVV10", "program": "dft"}, "notes": ["A learned potential took the relaxation's first steps, and DFT finished it. No distortion of lower symmetry was looked for, except any that an order of spins or orbitals brings, so the crystal may be unstable against one.", "The hull is built from a list of measured and predicted phases of these elements, in the same method. Most of those were relaxed by a learned potential and then loosely by DFT, which in a few left the potential's cell as it was.", "In our tests the cohesive energies of 22 transition metals missed by 0.4 eV per atom on average, and a compound carries its elements' errors in proportion.", "A label such as Nb1 counts that element's sites, in the structure's order.", "The formation energy is relative to bcc K, double hcp La, bcc Nb and Cl₂ molecules.", "Our list of phases has no other structure of this formula, so none was compared.", "The gap of a halide in r²SCAN+rVV10 is typically 25 to 35% too narrow, by our tests."], "structure": {"cell": {"a": 9.301, "c": 25.739}, "sites": [["K", "3a", 0, 0, -0.0004], ["La", "3a", 0, 0, 0.2769], ["Nb", "9b", 0.0331, 0.1948, 0.8245], ["Nb", "9b", 0.1728, 0.701, 0.3992], ["Cl", "9b", 0.0398, 0.2637, 0.2166], ["Cl", "9b", 0.0403, 0.2298, 0.6691], ["Cl", "9b", 0.0648, 0.2464, 0.4454], ["Cl", "9b", 0.1109, 0.7111, 0.007], ["Cl", "9b", 0.1518, 0.7306, 0.7781], ["Cl", "9b", 0.1436, 0.7062, 0.5547]], "relaxed_in": "r²SCAN+rVV10", "before_relaxation": {"source": "a guess, made by putting other elements into another crystal's structure, and relaxing or resizing it with learned potentials", "space_group": "R3", "cell": {"a": 9.42, "c": 25.956}, "sites": [["K", "3a", 0, 0, 0], ["La", "3a", 0, 0, 0.2775], ["Nb", "9b", 0.0355, 0.1936, 0.8242], ["Nb", "9b", 0.1762, 0.7029, 0.3995], ["Cl", "9b", 0.0321, 0.258, 0.2163], ["Cl", "9b", 0.0423, 0.2283, 0.6697], ["Cl", "9b", 0.0651, 0.2524, 0.4454], ["Cl", "9b", 0.1086, 0.7031, 0.007], ["Cl", "9b", 0.1446, 0.7293, 0.7782], ["Cl", "9b", 0.1473, 0.709, 0.5538]]}}, "values": {"formation_energy_eV_per_atom": -1.862, "energy_above_hull_meV_per_atom": 0, "cohesive_energy_eV_per_atom": 4.53, "band_gap_eV": 1.2, "gap_is_direct": false, "least_direct_gap_eV": 1.21, "density_g_per_cm3": 3.55, "volume_Å3_per_atom": 24.72, "magnetic_order": "none", "dimensions_of_bonding": 3, "is_polar": true, "nearest_neighbours_Å": {"Nb–Cl": 2.45, "La–Cl": 2.77, "K–Cl": 3.33}, "neighbours": {"K": "12 Cl at 3.33 to 3.59 Å [KCl₁₂ anticuboctahedron]", "La": "6 Cl (3 at 2.77 and 3 at 2.82 Å) [LaCl₆ octahedron]", "Nb1 and Nb2": "5 Cl at 2.45 to 2.66 Å and 4 Nb at 2.90 to 2.91 Å", "Cl1": "1 Nb at 2.63 Å and 1 La at 2.77 Å", "Cl2, Cl5 and Cl6": "2 Nb at 2.46 to 2.47 Å (72° apart) and 1 K at 3.48 to 3.59 Å", "Cl3": "2 Nb at 2.45 Å (73° apart)", "Cl4": "1 Nb at 2.66 Å, 1 La at 2.82 Å and 1 K at 3.33 Å"}, "lowest_mixture_of_other_formulas": [{"formula": "Nb3Cl7", "space_group": "Cmce", "share_of_atoms": 0.577, "formation_energy_eV_per_atom": -1.604, "structure_is_from": "the Materials Project"}, {"formula": "K2Nb3Cl9", "space_group": "C2/m", "share_of_atoms": 0.269, "formation_energy_eV_per_atom": -1.832, "structure_is_from": "the Materials Project"}, {"formula": "LaCl3", "space_group": "P6_3/m", "share_of_atoms": 0.154, "formation_energy_eV_per_atom": -2.871, "structure_is_from": "the Materials Project"}], "energy_above_that_mixture_meV_per_atom": -1}, "notes_on_the_results": {"notes": ["Through its 6 Cl, La shares corners with 6 Nb. Through its 5 Cl, each Nb shares corners with 1 La and 4 Nb (Nb–Cl–Nb 72 to 73°). That count leaves out K.", "The relaxed crystal is itself among the listed phases, one built by analogy with a form of KGdNb₆Cl₁₈.", "No lower state came from starting with parallel or opposed spins.", "The band gap is indirect, from the zone-boundary point k = (0, 0, 1.5) to a point near k = (0.22, −0.12, 1). At their nearest, the two edges' k-points lie 0.19 Å⁻¹ apart. The least direct gap lies at a point near k = (0, 0.05, 1.32). Here k is in the reciprocal axes of the conventional cell."], "on_the_method": {"known_error": "On compounds with a large volume per atom in our tests, it missed measured formation enthalpies by 0.06 eV per atom and volumes by 1.7% on average. Its competing phases and elements may have used any of our builds. Put on one zero, their energies agreed within 0.13 meV per atom in nine of ten, but about one magnetic run in fifty ended in another state."}}, "run_times": {"relaxation_and_ground_state": ["The learned potential PET-MAD, first guess at the structure, which DFT may not use (26 atoms): 13 s on 4 vCPUs (AMD EPYC).", "r²SCAN+rVV10 single point, 3 runs (26 atoms): from 15 s (4×4×4 k-mesh) to 22 s (16 k-points, spin-polarised) on 16 vCPUs (Intel Xeon), summing to 55 s.", "r²SCAN+rVV10 single point (26 atoms, 16 k-points, light settings): 13 s on 4 vCPUs (Intel Xeon).", "r²SCAN+rVV10 relaxation (26 atoms, 16 k-points, 6 steps): 29 s on 16 vCPUs (Intel Xeon).", "r²SCAN+rVV10 single point with band energies, 3 runs (26 atoms, 16 k-points): from 19 s (bands at 22 k-points) to 31 s (bands at 39 k-points) on 16 vCPUs (Intel Xeon), summing to 78 s.", "Together these used 45 vCPU-minutes."]}}